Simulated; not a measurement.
{"formula": "In2AlCrS6", "space_group": "C2/c", "property": "electronic permittivity and Born charges", "method": {"name": "HSE06 perturbation theory, with the ions held, on the structure from r²SCAN, in its magnetic order", "program": "dft", "known_error": "In our tests of HSE06 on 15 magnetic insulators, beside four in which it gave no value or didn't finish, the electronic permittivity was typically 6% from the measured one, and no crystal's mean error was much over 10%, except in two compounds of Eu, whose values were 20 and 51% too high."}, "notes": ["The indices and the reflectance, at normal incidence, hold well below the gap and above the vibrations, and the polarisability is by Clausius and Mossotti's relation. A single permittivity is a mean over directions, and the single index and the reflectance follow from the mean electronic permittivity. The principal indices are listed lowest first, and the birefringence is their spread.", "Tensors have x along a and y in the plane of a and b, and a Born tensor is that of the atom at its site's listed position, with a row for each direction of the field. An element's sites are numbered in the structure's order.", "The structure's stability wasn't tested in HSE06.", "The remaining notes are on the crystal's structure and ground state.", "r²SCAN can choose the wrong magnetic order, or give one to a crystal that really has none."], "caution": "Some of these results are doubtful; see the notes after them.", "values": {"electronic_permittivity": 6.8, "refractive_index": 2.61, "principal_refractive_indices": [2.539, 2.626, 2.657], "birefringence": 0.117, "reflectance_below_the_gap": 0.199, "electronic_polarisability_Å3_per_formula_unit": 32.9, "electronic_permittivity_tensor": [[6.46, 0, 0.06], [0, 7.06, 0], [0.06, 0, 6.89]], "born_charges_e": [{"site": "In", "mean": 3.16, "tensor": [[3.4, -0.34, 0.33], [-0.06, 3.11, -0.23], [0.23, 0.08, 2.96]]}, {"site": "Al", "mean": 3.38, "tensor": [[3.01, 0, -0.53], [0, 3.67, 0], [-0.09, 0, 3.46]]}, {"site": "Cr", "mean": 2.37, "tensor": [[1.52, 0, -0.44], [0, 2.68, 0], [-0.42, 0, 2.9]]}, {"site": "S1", "mean": -2.03, "tensor": [[-2.31, 0.36, -0.26], [0.29, -1.8, -0.05], [-0.33, -0.12, -1.97]]}, {"site": "S2", "mean": -1.84, "tensor": [[-1.45, 0.75, -0.18], [0.82, -2.07, -0.01], [-0.14, -0.12, -2.01]]}, {"site": "S3", "mean": -2.16, "tensor": [[-1.91, 0.8, 0.6], [0.79, -2.41, 0.14], [0.5, 0.28, -2.15]]}]}, "structure": {"cell": {"a": 12.05, "b": 11.002, "c": 6.384, "beta": 99.16}, "sites": [["In", "8f", 0.1826, 0.0991, 0.2923], ["Al", "4e", 0, 0.7507, 0.25], ["Cr", "4e", 0, 0.416, 0.25], ["S", "8f", 0.1041, 0.4158, 0.6128], ["S", "8f", 0.1145, 0.2775, 0.0875], ["S", "8f", 0.1266, 0.1018, 0.6431]], "relaxed_in": "r²SCAN", "starting_structure": "a calculated one from the Alexandria database"}, "ground_state": {"method": "r²SCAN", "program": "dft", "energy_above_hull_meV_per_atom": 62, "magnetic_order": "antiferromagnetic"}, "notes_on_the_results": {"notes": ["Those differ slightly, which adds to the error of any difference between the runs, and can by itself fail a check.", "The field's first k-mesh was too coarse, so HSE06's response is from a finer one.", "Where the gap without exact exchange is narrow or closed, as it is here, HSE06's electronic permittivity can be far off.", "The remaining notes are on the crystal's structure and ground state.", "Without a U, the gap in r²SCAN of a compound with moments on an open d shell can be several times too narrow."]}, "run_times": {"this_property": ["HSE06 single point (40 atoms, 6 k-points, spin-polarised): 46 s on 16 vCPUs (Intel Xeon).", "HSE06 DFPT permittivity and Born charges with their ground state (40 atoms, 6 k-points, spin-polarised): 86 min on 32 vCPUs (Intel Xeon).", "PBEsol+U single point, 2 runs (40 atoms, spin-polarised): 16 s (12 k-points) and 41 s (54 k-points) on 16 vCPUs (Intel Xeon).", "PBEsol+U single point with band energies, 3 runs (40 atoms, 54 k-points, spin-polarised): from 38 s (bands at 17 k-points) to 2.4 min (bands at 67 k-points) on 16 vCPUs (Intel Xeon), summing to 3.8 min.", "HSE06 DFPT permittivity and Born charges with their ground state (40 atoms, 24 k-points, further k-points of its own for the field's response, spin-polarised): 68 min on 32 vCPUs (Intel Xeon).", "Together these used 84 vCPU-hours."]}}